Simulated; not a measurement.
{"formula": "Sr5Ca3MnFe7O24", "space_group": "Cm", "property": "magnetic ground state among collinear orders", "method": {"name": "r²SCAN+U (U = 1.7 eV on Mn and 2.5 eV on Fe)", "program": "dft", "known_error": "On oxides and halides with a U in our tests, it told rightly whether a magnet has a net moment or is an antiferromagnet in 158 of 184, missed measured ordered moments by 0.3 μB on average, and gave an order to 10 of 11 that really have none. Its competing phases and elements may have used any of our builds. Put on one zero, their energies agreed within 0.13 meV per atom in nine of ten, but about one magnetic run in fifty ended in another state."}, "notes": ["The moments are spins alone, and a site's is that within a sphere whose radius is about 0.4 of its atom's shortest bond.", "A label such as Fe1 counts that element's sites, in the structure's order.", "The polarisation is averaged over about 0.1 eV."], "caution": "Some of these results are doubtful; see the notes after them.", "structure": {"cell": {"a": 10.855, "b": 10.783, "c": 7.614, "beta": 89.99}, "sites": [["Sr", "2a", 0.0009, 0, 0.0008], ["Sr", "2a", 0.0001, 0, 0.4994], ["Sr", "2a", 0.5, 0, 0], ["Sr", "4b", 0.2483, 0.2501, 0.0005], ["Ca", "2a", 0.4975, 0, 0.4983], ["Ca", "4b", 0.25, 0.2478, 0.4986], ["Mn", "2a", 0.2502, 0, 0.2529], ["Fe", "2a", 0.2502, 0, 0.7472], ["Fe", "2a", 0.7477, 0, 0.2527], ["Fe", "2a", 0.7482, 0, 0.7469], ["Fe", "4b", 0.4996, 0.2492, 0.2526], ["Fe", "4b", 0.4999, 0.2491, 0.7468], ["O", "2a", 0.2684, 0, 0.001], ["O", "2a", 0.2299, 0, 0.499], ["O", "2a", 0.7235, 0, 0.4984], ["O", "2a", 0.7671, 0, 0.0015], ["O", "4b", 0.1231, 0.3751, 0.7673], ["O", "4b", 0.1234, 0.1264, 0.7667], ["O", "4b", 0.1242, 0.3767, 0.2332], ["O", "4b", 0.1252, 0.1249, 0.2338], ["O", "4b", 0.3702, 0.3733, 0.2748], ["O", "4b", 0.3743, 0.1242, 0.2809], ["O", "4b", 0.372, 0.3716, 0.7241], ["O", "4b", 0.3764, 0.1258, 0.7194], ["O", "4b", 0.5264, 0.2485, 0.5025], ["O", "4b", 0.4813, 0.2489, 0.9969]], "relaxed_in": "r²SCAN+U (U = 1.7 eV on Mn and 2.5 eV on Fe)", "starting_structure": "a calculated one from the Materials Project"}, "values": {"magnetic_order": "ferromagnetic", "kind_of_order_is_decided_in_this_method": true, "net_moment_μB_per_formula_unit": 31.0, "magnetisation_T": 0.81, "site_moments_μB": {"Mn": 2.82, "Fe1": 3.56, "Fe2": 3.34, "Fe3": 3.53, "Fe4": 3.57, "Fe5": 3.32, "O1": 0.04, "O3": 0.05, "O4": 0.05, "O5": 0.05, "O6": 0.06, "O7": 0.05, "O8": 0.03, "O9": 0.06, "O11": 0.06, "O12": 0.05, "O13": 0.05, "O14": 0.06}, "spin_polarisation_at_fermi_level_percent": 100, "whole_band_gap_of_the_insulating_spin_eV": 1.15, "list_of_orders": [{"order": "parallel spins", "energy_meV_per_magnetic_atom": 0}, {"order": "Fe opposed to Mn (spins opposed in none of the Fe2–Fe3 pairs at 3.76 Å, none of the Fe4–Fe5 pairs at 3.76 Å, all of the Fe1–Mn pairs at 3.76 Å, none of the Fe2–Fe4 pairs at 3.81 Å and all of the Fe1–Mn pairs at 3.85 Å)", "energy_meV_per_magnetic_atom": 26}, {"order": "spins opposed in none of the Fe2–Fe3 pairs at 3.76 Å, none of the Fe4–Fe5 pairs at 3.76 Å, none of the Fe1–Mn pairs at 3.76 Å, none of the Fe2–Fe4 pairs at 3.81 Å and all of the Fe1–Mn pairs at 3.85 Å", "energy_meV_per_magnetic_atom": 27}, {"order": "spins opposed in all of the Fe2–Fe3 pairs at 3.76 Å, all of the Fe4–Fe5 pairs at 3.76 Å, all of the Fe1–Mn pairs at 3.76 Å, all of the Fe2–Fe4 pairs at 3.81 Å and all of the Fe1–Mn pairs at 3.85 Å", "energy_meV_per_magnetic_atom": 327}]}, "ground_state": {"method": "r²SCAN+U", "program": "dft", "energy_above_hull_meV_per_atom": 19}, "notes_on_the_results": {"notes": ["By their coarse meshes of k-points, the list's energies can be several meV off.", "The pairs that O bridges at over 140° are Fe–O–Fe at 3.76 to 3.85 Å (163 to 171°); and Fe–O–Mn at 3.76 to 3.85 Å (167 to 171°).", "This is the lowest state found from 48 collinear starts. The list's distances and energies, per Mn or Fe atom, are from rougher runs with fewer k-points, on the structure relaxed from parallel spins. With the two compared states relaxed and with the full k-points, the best other state lies 23 meV per Mn or Fe atom higher. The list leaves out further states, from +30 up.", "The electrons with a U may settle in several states, and this is the lowest that a search found in this cell.", "It is a half-metal, with its gap in the minority spin.", "The crystal comes out as a metal with its U, which suits insulators: a U favours moments, and an order of charges or orbitals that would open a gap can be missed."]}}